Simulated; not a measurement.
{"formula": "TiMn2Pt8", "space_group": "C2/m", "property": "electric field gradients and quadrupole couplings", "method": {"name": "r²SCAN", "program": "dft", "known_error": "These runs use the DFT code's usual PAW data, as the ground state did."}, "notes": ["The gradients are for atoms at rest. Vzz is the tensor's principal value of largest size. A coupling is the size of eQVzz/h, for the isotope's tabulated quadrupole moment Q (Stone, IAEA, INDC(NDS)-0833, 2021). A site's number counts its element's sites in the structure's order.", "Spin–orbit coupling is left out, which can move the gradients at and beside Pt. In our tests it moved some heavy elements' by next to nothing, and Bi's in Bi₂Se₃ by over half.", "The gradients are those of the magnetic state, whose order, uneven filling of the orbitals or slight distortion can give a site a gradient or an asymmetry that the structure's symmetry forbids. Where it makes a site's atoms differ, the largest is given. An NQR line leaves out the hyperfine field of that order, which would split it.", "The remaining notes are on the crystal's structure and ground state.", "r²SCAN can give a metal moments that are too large, or that the real one lacks, and can choose the wrong order."], "caution": "Some of these results are doubtful; see the notes after them.", "structure": {"cell": {"a": 14.03, "b": 3.949, "c": 6.234, "beta": 106.46}, "sites": [["Ti", "2a", 0, 0, 0], ["Mn", "4i", 0.2753, 0, 0.3598], ["Pt", "4i", 0.094, 0, 0.4467], ["Pt", "4i", 0.1811, 0, 0.9187], ["Pt", "4i", 0.3641, 0, 0.8164], ["Pt", "4i", 0.453, 0, 0.2748]], "relaxed_in": "r²SCAN", "starting_structure": "a calculated one from the Alexandria database"}, "values": {"sites": {"Ti": {"Vzz_1e21_V_per_m2": 1.04, "asymmetry": 0.54, "isotope": "49Ti", "quadrupole_coupling_size_MHz": 6.23, "highest_NQR_line_MHz": 1.29}, "Mn": {"Vzz_1e21_V_per_m2": -1.46, "asymmetry": 0.77, "isotope": "55Mn", "quadrupole_coupling_size_MHz": 11.6, "highest_NQR_line_MHz": 3.19}, "Pt1": {"Vzz_1e21_V_per_m2": 7.0, "asymmetry": 0.5, "Vzz_axis": "at 33° to its shortest bond (to Ti)"}, "Pt2": {"Vzz_1e21_V_per_m2": 4.58, "asymmetry": 0.88, "Vzz_axis": "at 48° to its shortest bond (to Mn)"}, "Pt3": {"Vzz_1e21_V_per_m2": -11.6, "asymmetry": 0.56, "Vzz_axis": "at 46° to its shortest bond (to Pt)"}, "Pt4": {"Vzz_1e21_V_per_m2": -5.26, "asymmetry": 0.25, "Vzz_axis": "at 44° to its shortest bond (to Mn)"}}}, "ground_state": {"method": "r²SCAN", "program": "dft", "energy_above_hull_meV_per_atom": 90, "magnetic_order": "antiferromagnetic"}, "notes_on_the_results": {"notes": ["By Löwdin's projections in the DFT code, Pt1's d orbitals hold 9.05 electrons, and dxy + dx²−y² − (dxz + dyz)/2 − dz² is −0.03, with z along the axis of Vzz; Pt3's d orbitals hold 9.03 electrons, and dxy + dx²−y² − (dxz + dyz)/2 − dz² is +0.02, with z along the axis of Vzz; Pt4's d orbitals hold 9.00 electrons, and dxy + dx²−y² − (dxz + dyz)/2 − dz² is 0.00, with z along the axis of Vzz. These counts move charge from anions to cations, so they compare only between sites with like neighbours, and to about 0.03 electron. A positive imbalance makes Vzz more positive, but uneven p orbitals, which aren't counted, often outweigh it.", "The gradient at Pt1, Pt2, Pt3 and Pt4 is what is left of large parts that cancel.", "At Ti and Mn, a coarser mesh of k-points may change the gradient by up to a quarter, or by 0.04 × 10²¹ V/m² where it is small.", "We haven't compared a gradient at Pt1, Pt2, Pt3 and Pt4 with measurement, so the known error doesn't cover it.", "Where the asymmetry is near 1, Vzz's sign and axis say little."]}, "run_times": {"this_property": ["r²SCAN single point with electric field gradients (22 atoms, 576 k-points, spin-polarised): 3.3 min on 16 vCPUs (Intel Xeon).", "r²SCAN single point with electric field gradients on a coarser k-mesh as a check (22 atoms, 300 k-points, spin-polarised): 3.4 min on 16 vCPUs (Intel Xeon).", "r²SCAN single point (22 atoms, 300 k-points, spin-polarised): 2.3 min on 16 vCPUs (Intel Xeon).", "Together these used 2.4 vCPU-hours."]}}